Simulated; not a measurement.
{"formula": "LaCoRu2B2", "space_group": "Cmmm", "property": "altermagnetism and spin splitting", "method": {"name": "r²SCAN", "program": "dft", "known_error": "Its classing of a given order agreed with a second analysis for all 137 antiferromagnets in our tests, so it is as sure as the calculated order and structure."}, "notes": ["The remaining notes are on the crystal's structure and ground state.", "r²SCAN puts the magnetic metals Cr, Fe and Co too low in energy beside many of their compounds, so one that has been made can seem unstable, most of all where that element is among its competing phases.", "r²SCAN can give a metal moments that are too large, or that the real one lacks, and can choose the wrong order."], "values": {"is_altermagnet": false, "largest_spin_moment_within_a_sphere_μB": 0.71}, "structure": {"cell": {"a": 5.59, "b": 9.177, "c": 3.008}, "sites": [["La", "2a", 0, 0, 0], ["Co", "2c", 0.5, 0, 0.5], ["Ru", "4f", 0.25, 0.25, 0.5], ["B", "4i", 0, 0.3396, 0]], "relaxed_in": "r²SCAN", "starting_structure": "a calculated one, made by putting other elements into a structure from the Materials Project or the Crystallography Open Database and relaxing it with the learned potential PET-OMat"}, "ground_state": {"method": "r²SCAN", "program": "dft", "energy_above_hull_meV_per_atom": 99, "magnetic_order": "antiferromagnetic"}, "notes_on_the_results": {"notes": ["In the calculated order, spins are parallel out to 3.01 Å, and opposed in half of the Co–Co pairs at 5.37 Å and in all at 5.59 Å. The real crystal's pattern can be another.", "It isn't an altermagnet, since a translation takes one spin's atoms to the other's, which makes the two spins' bands the same at every k-point. None of the orders that were searched is one."]}}